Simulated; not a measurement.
{"material": "amorphous Ta₆₇N₃₃", "nominal_atomic_percent": {"N": 33.0, "Ta": 67.0}, "how_its_cells_were_made": "The learned potential PET-MAD-S 1.6 cooled 6 melts of about 100 atoms (starting temperature 4400 to 4500 K) at 98 to 300 K/ps, with its pressure corrected to DFT's, to 45% of their starting temperature, and then to 300 K in a few ps. VASP, in r²SCAN at one k-point, without spin, then relaxed each glass's atoms and volume at 0 K. Springs keep nitrogen atoms from pairing while a cell is hot, so a real melt might lose that nitrogen as gas. So fast a quench leaves more disorder than a real glass has, and the composition may really crystallise or unmix.", "cell": "Number 3 of 6. One cell's values scatter about the glass's.", "atoms_in_the_cell": {"N": 33, "Ta": 67}, "structure": {"method": "A learned potential's quench, relaxed in r²SCAN by VASP.", "cubic_cell_side_angstrom": 11.282, "positions_angstrom": {"N": [[4.74, 7.28, 5.66], [10.31, 10.46, 8.22], [7.56, 6.68, 5.63], [6.76, 4.36, 4.38], [8.43, 2.2, 1.36], [8.29, 10.65, 10.05], [3.85, 7.76, 1.59], [10.18, 3.98, 6.1], [7.6, 9.41, 1.13], [9.83, 0.15, 4.53], [1.72, 9.28, 0.28], [0.93, 3.04, 9.43], [3.23, 7.42, 7.95], [3.24, 3.12, 3.34], [0.99, 1.12, 5.15], [9.36, 6.79, 3.39], [3.98, 4.56, 7.16], [6.38, 0.36, 0.56], [2.0, 4.95, 1.4], [4.63, 1.48, 9.79], [2.16, 7.08, 3.96], [10.98, 8.08, 9.87], [3.54, 0.95, 5.29], [8.33, 2.55, 9.19], [2.77, 6.59, 10.51], [5.02, 8.89, 9.54], [5.65, 6.0, 2.24], [5.98, 0.38, 4.37], [10.81, 0.69, 1.76], [2.24, 11.22, 8.72], [6.57, 3.52, 6.94], [1.71, 4.78, 5.78], [5.34, 8.92, 3.32]], "Ta": [[2.69, 2.82, 1.37], [6.69, 1.23, 9.94], [4.07, 5.59, 9.02], [5.08, 4.16, 3.08], [7.39, 6.17, 3.58], [6.37, 9.86, 10.77], [0.75, 10.2, 9.77], [9.58, 0.77, 9.2], [8.81, 8.71, 2.56], [2.04, 4.86, 3.56], [7.2, 4.34, 8.81], [3.81, 5.77, 0.9], [8.65, 8.28, 10.6], [6.5, 2.37, 4.93], [2.81, 6.49, 6.15], [2.51, 1.64, 9.86], [6.3, 10.61, 2.53], [11.17, 8.37, 0.64], [1.43, 7.03, 8.87], [9.6, 10.76, 0.52], [4.25, 1.25, 3.39], [0.01, 4.39, 1.46], [2.07, 3.91, 7.89], [10.26, 4.82, 4.0], [10.46, 8.45, 7.92], [10.35, 3.38, 8.34], [7.92, 7.09, 7.66], [9.16, 6.12, 1.31], [8.26, 4.65, 6.08], [2.19, 8.78, 2.43], [4.37, 10.81, 8.92], [10.86, 11.04, 6.27], [5.11, 11.18, 6.25], [1.65, 4.64, 10.6], [4.35, 7.06, 3.59], [8.87, 0.88, 2.78], [7.88, 10.84, 5.09], [0.12, 7.15, 3.16], [6.73, 5.15, 0.6], [2.35, 1.0, 6.92], [4.88, 2.59, 7.9], [7.68, 1.7, 7.3], [0.42, 2.01, 3.07], [3.56, 8.52, 11.01], [3.48, 3.33, 5.44], [6.48, 8.45, 4.93], [5.07, 8.3, 7.48], [9.83, 5.92, 9.72], [2.08, 10.9, 4.4], [6.35, 2.19, 1.49], [11.18, 5.83, 6.69], [9.46, 7.74, 5.31], [8.23, 3.64, 2.88], [2.41, 9.4, 7.46], [4.3, 0.43, 0.55], [9.4, 2.1, 5.23], [6.3, 7.09, 9.81], [6.09, 7.91, 1.49], [7.98, 10.04, 7.89], [0.98, 8.47, 5.39], [0.65, 2.99, 5.76], [1.5, 11.24, 1.18], [4.83, 3.42, 10.79], [0.05, 2.07, 11.1], [10.94, 10.14, 3.29], [5.53, 5.28, 5.96], [8.84, 3.38, 11.09]]}}, "density": {"method": "The volume that VASP's r²SCAN gave after the learned potential's quench.", "known_error": "Against 31 measured amorphous metals it was 3% high on average, and its root-mean-square error in a change was 9%.", "g_per_cm3": 14.6}, "resistivity": {"method": "Calculated by the Kubo–Greenwood formula, in r²SCAN without spin, by our plane-wave PAW DFT code, at 500 eV on a shifted 3×3×3 mesh. The formula's delta function is broadened to a half-width of 0.1 eV at 1/e of its height. The conductivity is averaged over the axes. The structure is VASP's relaxed one, with no thermal motion, so the temperature enters only by the Fermi function. Spin–orbit coupling, localisation beyond the cell, and a real sample's impurities, voids and surfaces are left out.", "known_error": "It narrowly missed our bar on 93 measured amorphous metals with under 40% of Mn, Fe and Co. It was about 10% low on average, and the root-mean-square error of the logarithm was 26% (32% among films), against 53% for one constant. By a split made afterwards, the 71 that are based on transition metals give 21% against 28%, with 83% of clearly different pairs in the right order, where our bar is 85%. All ten that measure over 300 µΩ cm came out at 0.4 to 0.7 of that. Only one of the 93 held nitrogen, and none was a boride or phosphide of an early transition metal.", "cautions": ["Some of these results are doubtful; see the notes after them."], "at_300_k_microohm_cm": 244.0, "at_other_broadenings_microohm_cm": {"0.05 eV": 262.0, "0.2 eV": 239.0, "0.4 eV": 217.0}, "notes_on_the_results": {"cautions": ["In this cell, Bragg reflections are stronger than in most of our glasses, and such partial order can lower the resistivity.", "The ten checked alloys that were calculated at over 200 µΩ cm came out at 0.5 to 1.4 of their measured values, and mostly too low."]}}, "density_of_states": {"method": "Our sums over the same levels, in r²SCAN without spin, by our plane-wave PAW DFT code, each broadened by exp(−x²/s²) with s = 0.15 eV, and counting both spins.", "known_error": "It wasn't checked against measurements. A measured Sommerfeld coefficient is larger than the bare one, by the electrons' coupling to vibrations and spins.", "at_the_fermi_level_per_ev_and_atom": 0.43}, "run_times": ["r²SCAN ground state and Kubo–Greenwood sums in our DFT code (100 atoms): 199 s on 16 vCPUs (AMD EPYC)."]}